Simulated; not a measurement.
{"formula": "CaPdAg3", "space_group": "P2_1/m", "property": "electric field gradients and quadrupole couplings", "method": {"name": "r²SCAN", "program": "our DFT code", "known_error": "In our tests on 74 crystals, 83 quadrupole couplings of various elements lay typically 10% from the measured ones, and within 25% four times in five, though small ones can be far off."}, "notes": ["The gradients are for atoms at rest. Vzz is the tensor's principal value of largest size. A coupling is the size of eQVzz/h, for the isotope's tabulated quadrupole moment Q (Stone, IAEA, INDC(NDS)-0833, 2021). A site's number counts its element's sites in the structure's order.", "The gradient at Pd is what is left of large parts that cancel. In our repeats of gradients over 0.3 × 10²¹ V/m² that passed our other checks, our DFT code's and VASP's sizes differed by over a quarter at 3 of 36 sites of Pd and 12 of 55 of Pt."], "caution": "Some of these results are doubtful; see the notes after them.", "structure": {"cell": {"a": 6.425, "b": 4.374, "c": 6.736, "beta": 92.74}, "sites": [["Ca", "2e", 0.2315, 0.25, 0.2349], ["Pd", "2e", 0.0554, 0.25, 0.8314], ["Ag", "2e", 0.4407, 0.25, 0.6636], ["Ag", "2e", 0.6709, 0.25, 0.0574], ["Ag", "2e", 0.8348, 0.25, 0.4507]], "relaxed_in": "r²SCAN", "starting_structure": "a calculated one from the Alexandria database"}, "values": {"sites": {"Ca": {"Vzz_1e21_V_per_m2": -1.1, "asymmetry": 0.49, "Vzz_axis": "along b", "isotope": "43Ca", "quadrupole_coupling_size_MHz": 1.09, "highest_NQR_line_MHz": 0.228}, "Pd": {"Vzz_1e21_V_per_m2": -3.71, "asymmetry": 0.56, "isotope": "105Pd", "quadrupole_coupling_size_MHz": 59.3, "highest_NQR_line_MHz": 16.9}, "Ag1": {"Vzz_1e21_V_per_m2": -4.56, "asymmetry": 0.34}, "Ag2": {"Vzz_1e21_V_per_m2": -2.47, "asymmetry": 0.73}, "Ag3": {"Vzz_1e21_V_per_m2": -3.23, "asymmetry": 0.98}}}, "ground_state": {"method": "r²SCAN", "program": "our DFT code", "energy_above_hull_meV_per_atom": 65, "magnetic_order": "none"}, "notes_on_the_results": {"notes": ["At Pd, Ag1, Ag2 and Ag3, a coarser mesh of k-points may change the gradient by up to a quarter, or by 0.04 × 10²¹ V/m² where it is small.", "Where the asymmetry is near 1, Vzz's sign and axis say little."]}, "run_times": {"this_property": ["Our DFT code, r²SCAN single point with electric field gradients, 2 runs (10 atoms): 22 s (980 k-points) and 37 s (2,028 k-points) on 16 vCPUs (AMD EPYC)."]}}